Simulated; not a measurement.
{"formula": "NiIrGaAl", "space_group": "P4mm", "property": "Mössbauer parameters", "of": {"nucleus": "193Ir"}, "method": {"name": "r²SCAN", "program": "dft", "known_error": "These runs use's own PAW data, which differ from the ground state's."}, "notes": ["Spin–orbit coupling is left out, which can move the gradients at and beside Ir. In our tests it moved some heavy elements' by next to nothing, and Bi's in Bi₂Se₃ by over half."], "structure": {"cell": {"a": 2.942, "c": 5.898}, "sites": [["Ni", "1a", 0, 0, 0], ["Ir", "1a", 0, 0, 0.4962], ["Ga", "1b", 0.5, 0.5, 0.7695], ["Al", "1b", 0.5, 0.5, 0.2389]], "relaxed_in": "r²SCAN", "starting_structure": "a calculated one from the Alexandria database"}, "values": {"sites": {"Ir": {"isomer_shift_mm_per_s": -0.58, "quadrupole_splitting_mm_per_s": 0.33, "Vzz_1e21_V_per_m2": 2.16, "asymmetry": 0, "Vzz_axis": "along c"}}}, "ground_state": {"method": "r²SCAN", "program": "dft", "energy_above_hull_meV_per_atom": 101, "magnetic_order": "none"}, "notes_on_the_results": {"notes": ["The parameters are for atoms at rest. Velocities are for the γ ray of 73 keV. The splitting has the sign of eQVzz, for the ground level's tabulated quadrupole moment Q of +751 mb (Stone, IAEA, INDC(NDS)-0833, 2021).", "By Löwdin's projections in the DFT code, Ir's d orbitals hold 8.17 electrons, and dxy + dx²−y² − (dxz + dyz)/2 − dz² is −0.07, with z along the axis of Vzz. These counts move charge from anions to cations, so they compare only between sites with like neighbours, and to about 0.03 electron. A positive imbalance makes Vzz more positive, but uneven p orbitals, which aren't counted, often outweigh it.", "The isomer shift is against Ir metal, from the density at the nucleus by a straight line that is fitted to the measured shifts of 7 sites. So few sites make the known error itself unsure, and five of them are complex ions, which we calculated in salts of our own choice."]}, "run_times": {"this_property": ["r²SCAN single point with electric field gradients (4 atoms, 18,772 k-points): 3.4 min on 4 vCPUs (Intel Xeon).", "r²SCAN single point with electric field gradients on a coarser k-mesh as a check (4 atoms, 7,744 k-points): 26 s on 4 vCPUs (Intel Xeon).", "r²SCAN single point (4 atoms, 4,046 k-points): 52 s on 4 vCPUs (Intel Xeon).", "Together these used 19 vCPU-minutes."]}}